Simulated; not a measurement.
{"material": "amorphous AlYO₃ on GaN", "family": "amorphous insulators on GaN and silicon carbide", "design": {"channel": "GaN", "host": "Y", "guest": "Al", "share": 0.5, "nitrogen": 0}, "what": "one periodic stack of amorphous AlYO₃ and GaN(0001), with two interfaces", "formula": "Al23Ga120Y23H18N120O78", "method": "Quenched from the melt with the learned potential PET-MAD, and partly relaxed in r²SCAN with the channel's inner planes held. The barriers use this stack's line-up, HSE06 edges for the channel, and dielectric-dependent PBE0 edges for the vibrating glass. The channel is two mirrored halves, whose backs are capped with hydrogen and face each other across a gap.", "check_against_measurements": {"summary": "Barriers for holes were compared with 18 photoemission values from three groups, mostly of simple oxides on GaN. A change of insulator within one group's values was 0.63 eV off, against 1.03 eV for predicting no change, but among the metal oxides alone it was hardly better than predicting no change. Barriers for electrons failed the same check (1.6 eV off, no better than no change), and oxynitrides, the interface's own dipole and the other properties are unchecked.", "properties": {"barrier for holes": {"bar": "missed, with an error in a change of 0.63 eV, where 0.5 was allowed and predicting no change gives 1.03", "least_change_taken_as_resolved": "0.65 eV"}}, "failed": {"barrier for electrons": "an error in a change of 1.63 eV, against a bar of 0.50 and 1.60 for predicting no change"}}, "known_limit": "Against 12 measured cases on GaN and SiC, ten of this method's conduction edges were within about 0.8 eV, as often high as low. MgO's was about 3 eV too low, and that of an oxide of Al and Ti 1.5 eV too high. So a change in the barrier for electrons between insulators was no better than predicting none.", "caveats": ["By our own rule, a cell is partly crystallised if its cations' strongest Bragg peak is over half a perfect crystal's. Glassy ones have 0.15 to 0.4 of it, and some lie between.", "The hybrid's gaps of these glasses can miss those of real films by about 2 eV either way. Silica's is 9.9 eV against a measured 8.9 (Afanas'ev and Stesmans, 2000), and MgO's barriers on GaN are 2.3 eV for holes and 0.1 for electrons, against a measured 1.2 and 2.8 (Supardan and colleagues, 2019)."], "against_photoemission": "This very pair wasn't compared. In the check's Al₂O₃ on GaN, the insulator's conduction edge over the channel's valence edge is 0.13 eV above the median of 3 series of measurements (whose values span 0.8 eV), and the barrier for holes is within 0.1 eV of the median of 2 series of measurements (whose values span 0.8 eV). In the check's Al₀.₆₄Ti₀.₃₆O₁.₆₈ on GaN, the insulator's conduction edge over the channel's valence edge is 1.55 eV above one group's measured value, and the barrier for holes is 0.66 eV above one group's measured value. This design may miss by another amount.", "quench_ps": 13.8, "partly_crystallised": false, "strongest_bragg_peak_of_the_cations": 0.191, "barriers_ev": {"electrons": 1.81, "holes": 1.454}, "r2scan_gap_at_one_k_point_ev": 2.339, "largest_force_left_ev_angstrom": 0.224, "structure_from_learned_potential": {"lattice_angstrom": [[9.567, 5.524, 0.0], [-9.567, 5.524, 0.0], [0.0, 0.0, 46.395]], "sites_fractional": [["Ga", 0.0065, 0.501, 0.6045], ["Ga", 0.1721, 0.834, 0.6036], ["Ga", 0.0019, 0.999, 0.6049], ["Ga", 0.1712, 0.333, 0.6035], ["Ga", 0.3449, 0.6699, 0.6058], ["Ga", 0.3376, 0.1615, 0.6053], ["Ga", 0.5031, 0.498, 0.6043], ["Ga", 0.6717, 0.837, 0.6054], ["Ga", 0.504, 0.0018, 0.6049], ["Ga", 0.672, 0.3319, 0.6043], ["Ga", 0.8284, 0.6603, 0.6031], ["Ga", 0.84, 0.1703, 0.6019], ["N", 0.1753, 0.6665, 0.5913], ["N", 0.3384, 0.9987, 0.59], ["N", 0.1708, 0.1645, 0.5911], ["N", 0.3381, 0.5008, 0.5909], ["N", 0.5061, 0.8373, 0.5911], ["N", 0.5039, 0.3312, 0.5913], ["N", 0.6656, 0.6684, 0.5907], ["N", 0.8374, 0.0013, 0.5903], ["N", 0.6704, 0.1667, 0.5904], ["N", 0.8379, 0.4971, 0.5902], ["N", 0.9996, 0.8304, 0.5915], ["N", 0.0061, 0.3358, 0.5901], ["Ga", 0.1683, 0.6665, 0.5491], ["Ga", 0.3343, 0.0001, 0.5485], ["Ga", 0.1673, 0.1661, 0.549], ["Ga", 0.3341, 0.5007, 0.5489], ["Ga", 0.5007, 0.8339, 0.5491], ["Ga", 0.5002, 0.3327, 0.549], ["Ga", 0.6661, 0.6672, 0.5487], ["Ga", 0.8337, 0.9995, 0.5485], ["Ga", 0.6665, 0.1665, 0.5485], ["Ga", 0.834, 0.4992, 0.5485], ["Ga", 1.0, 0.8332, 0.549], ["Ga", 0.0011, 0.3342, 0.5483], ["N", 0.0, 0.5, 0.535], ["N", 0.1667, 0.8333, 0.535], ["N", 0.0, 0.0, 0.535], ["N", 0.1667, 0.3333, 0.535], ["N", 0.3333, 0.6667, 0.535], ["N", 0.3333, 0.1667, 0.535], ["N", 0.5, 0.5, 0.535], ["N", 0.6667, 0.8333, 0.535], ["N", 0.5, 0.0, 0.535], ["N", 0.6667, 0.3333, 0.535], ["N", 0.8333, 0.6667, 0.535], ["N", 0.8333, 0.1667, 0.535], ["Ga", 0.0, 0.5, 0.4928], ["Ga", 0.1667, 0.8333, 0.4928], ["Ga", 0.0, 0.0, 0.4928], ["Ga", 0.1667, 0.3333, 0.4928], ["Ga", 0.3333, 0.6667, 0.4928], ["Ga", 0.3333, 0.1667, 0.4928], ["Ga", 0.5, 0.5, 0.4928], ["Ga", 0.6667, 0.8333, 0.4928], ["Ga", 0.5, 0.0, 0.4928], ["Ga", 0.6667, 0.3333, 0.4928], ["Ga", 0.8333, 0.6667, 0.4928], ["Ga", 0.8333, 0.1667, 0.4928], ["N", 0.1667, 0.6667, 0.479], ["N", 0.3333, 1.0, 0.479], ["N", 0.1667, 0.1667, 0.479], ["N", 0.3333, 0.5, 0.479], ["N", 0.5, 0.8333, 0.479], ["N", 0.5, 0.3333, 0.479], ["N", 0.6667, 0.6667, 0.479], ["N", 0.8333, 1.0, 0.479], ["N", 0.6667, 0.1667, 0.479], ["N", 0.8333, 0.5, 0.479], ["N", 0.0, 0.8333, 0.479], ["N", 1.0, 0.3333, 0.479], ["Ga", 0.1667, 0.6667, 0.4368], ["Ga", 0.3333, 1.0, 0.4368], ["Ga", 0.1667, 0.1667, 0.4368], ["Ga", 0.3333, 0.5, 0.4368], ["Ga", 0.5, 0.8333, 0.4368], ["Ga", 0.5, 0.3333, 0.4368], ["Ga", 0.6667, 0.6667, 0.4368], ["Ga", 0.8333, 1.0, 0.4368], ["Ga", 0.6667, 0.1667, 0.4368], ["Ga", 0.8333, 0.5, 0.4368], ["Ga", 0.0, 0.8333, 0.4368], ["Ga", 1.0, 0.3333, 0.4368], ["N", 0.0, 0.5, 0.423], ["N", 0.1667, 0.8333, 0.423], ["N", 0.0, 0.0, 0.423], ["N", 0.1667, 0.3333, 0.423], ["N", 0.3333, 0.6667, 0.423], ["N", 0.3333, 0.1667, 0.423], ["N", 0.5, 0.5, 0.423], ["N", 0.6667, 0.8333, 0.423], ["N", 0.5, 0.0, 0.423], ["N", 0.6667, 0.3333, 0.423], ["N", 0.8333, 0.6667, 0.423], ["N", 0.8333, 0.1667, 0.423], ["Ga", 0.0, 0.5, 0.3808], ["Ga", 0.1667, 0.8333, 0.3808], ["Ga", 0.0, 0.0, 0.3808], ["Ga", 0.1667, 0.3333, 0.3808], ["Ga", 0.3333, 0.6667, 0.3808], ["Ga", 0.3333, 0.1667, 0.3808], ["Ga", 0.5, 0.5, 0.3808], ["Ga", 0.6667, 0.8333, 0.3808], ["Ga", 0.5, 0.0, 0.3808], ["Ga", 0.6667, 0.3333, 0.3808], ["Ga", 0.8333, 0.6667, 0.3808], ["Ga", 0.8333, 0.1667, 0.3808], ["N", 0.1667, 0.6667, 0.367], ["N", 0.3333, 1.0, 0.367], ["N", 0.1667, 0.1667, 0.367], ["N", 0.3333, 0.5, 0.367], ["N", 0.5, 0.8333, 0.367], ["N", 0.5, 0.3333, 0.367], ["N", 0.6667, 0.6667, 0.367], ["N", 0.8333, 1.0, 0.367], ["N", 0.6667, 0.1667, 0.367], ["N", 0.8333, 0.5, 0.367], ["N", 0.0, 0.8333, 0.367], ["N", 1.0, 0.3333, 0.367], ["H", 0.3333, 1.0, 0.3451], ["H", 0.1667, 0.1667, 0.3451], ["H", 0.3333, 0.5, 0.3451], ["H", 0.5, 0.8333, 0.3451], ["H", 0.6667, 0.6667, 0.3451], ["H", 0.6667, 0.1667, 0.3451], ["H", 0.8333, 0.5, 0.3451], ["H", 0.0, 0.8333, 0.3451], ["H", 1.0, 0.3333, 0.3451], ["Ga", 0.998, 0.5001, 0.0036], ["Ga", 0.1649, 0.832, 1.0], ["Ga", 0.9979, 0.9976, 0.0013], ["Ga", 0.1632, 0.334, 0.0021], ["Ga", 0.3321, 0.6697, 0.9995], ["Ga", 0.3297, 0.1639, 0.9973], ["Ga", 0.4978, 0.5038, 0.9948], ["Ga", 0.6647, 0.8332, 0.9984], ["Ga", 0.4966, 0.0073, 0.0013], ["Ga", 0.662, 0.3297, 0.0067], ["Ga", 0.8312, 0.6635, 0.9985], ["Ga", 0.8287, 0.164, 0.0015], ["N", 0.1659, 0.6667, 0.015], ["N", 0.3283, 0.002, 0.0145], ["N", 0.1665, 0.1672, 0.0138], ["N", 0.3329, 0.5009, 0.0128], ["N", 0.5001, 0.8391, 0.0129], ["N", 0.4953, 0.3342, 0.0114], ["N", 0.6628, 0.6645, 0.0126], ["N", 0.8304, 0.999, 0.0137], ["N", 0.6676, 0.1671, 0.0163], ["N", 0.8286, 0.4978, 0.0148], ["N", 0.9974, 0.8305, 0.014], ["N", 0.9951, 0.3294, 0.0153], ["Ga", 0.1679, 0.6678, 0.0564], ["Ga", 0.3321, 0.0004, 0.056], ["Ga", 0.167, 0.1663, 0.0558], ["Ga", 0.3343, 0.5008, 0.0552], ["Ga", 0.5005, 0.834, 0.0554], ["Ga", 0.4968, 0.3338, 0.0554], ["Ga", 0.6659, 0.666, 0.0547], ["Ga", 0.8327, 0.9992, 0.0559], ["Ga", 0.6671, 0.1656, 0.0577], ["Ga", 0.8338, 0.5015, 0.057], ["Ga", 0.9999, 0.8326, 0.0558], ["Ga", 0.9995, 0.3324, 0.0568], ["N", 0.0, 0.5, 0.0698], ["N", 0.1667, 0.8333, 0.0698], ["N", 0.0, 0.0, 0.0698], ["N", 0.1667, 0.3333, 0.0698], ["N", 0.3333, 0.6667, 0.0698], ["N", 0.3333, 0.1667, 0.0698], ["N", 0.5, 0.5, 0.0698], ["N", 0.6667, 0.8333, 0.0698], ["N", 0.5, 0.0, 0.0698], ["N", 0.6667, 0.3333, 0.0698], ["N", 0.8333, 0.6667, 0.0698], ["N", 0.8333, 0.1667, 0.0698], ["Ga", 0.0, 0.5, 0.112], ["Ga", 0.1667, 0.8333, 0.112], ["Ga", 0.0, 0.0, 0.112], ["Ga", 0.1667, 0.3333, 0.112], ["Ga", 0.3333, 0.6667, 0.112], ["Ga", 0.3333, 0.1667, 0.112], ["Ga", 0.5, 0.5, 0.112], ["Ga", 0.6667, 0.8333, 0.112], ["Ga", 0.5, 0.0, 0.112], ["Ga", 0.6667, 0.3333, 0.112], ["Ga", 0.8333, 0.6667, 0.112], ["Ga", 0.8333, 0.1667, 0.112], ["N", 0.1667, 0.6667, 0.1258], ["N", 0.3333, 1.0, 0.1258], ["N", 0.1667, 0.1667, 0.1258], ["N", 0.3333, 0.5, 0.1258], ["N", 0.5, 0.8333, 0.1258], ["N", 0.5, 0.3333, 0.1258], ["N", 0.6667, 0.6667, 0.1258], ["N", 0.8333, 1.0, 0.1258], ["N", 0.6667, 0.1667, 0.1258], ["N", 0.8333, 0.5, 0.1258], ["N", 0.0, 0.8333, 0.1258], ["N", 1.0, 0.3333, 0.1258], ["Ga", 0.1667, 0.6667, 0.1679], ["Ga", 0.3333, 1.0, 0.1679], ["Ga", 0.1667, 0.1667, 0.1679], ["Ga", 0.3333, 0.5, 0.1679], ["Ga", 0.5, 0.8333, 0.1679], ["Ga", 0.5, 0.3333, 0.1679], ["Ga", 0.6667, 0.6667, 0.1679], ["Ga", 0.8333, 1.0, 0.1679], ["Ga", 0.6667, 0.1667, 0.1679], ["Ga", 0.8333, 0.5, 0.1679], ["Ga", 0.0, 0.8333, 0.1679], ["Ga", 1.0, 0.3333, 0.1679], ["N", 0.0, 0.5, 0.1817], ["N", 0.1667, 0.8333, 0.1817], ["N", 0.0, 0.0, 0.1817], ["N", 0.1667, 0.3333, 0.1817], ["N", 0.3333, 0.6667, 0.1817], ["N", 0.3333, 0.1667, 0.1817], ["N", 0.5, 0.5, 0.1817], ["N", 0.6667, 0.8333, 0.1817], ["N", 0.5, 0.0, 0.1817], ["N", 0.6667, 0.3333, 0.1817], ["N", 0.8333, 0.6667, 0.1817], ["N", 0.8333, 0.1667, 0.1817], ["Ga", 0.0, 0.5, 0.2239], ["Ga", 0.1667, 0.8333, 0.2239], ["Ga", 0.0, 0.0, 0.2239], ["Ga", 0.1667, 0.3333, 0.2239], ["Ga", 0.3333, 0.6667, 0.2239], ["Ga", 0.3333, 0.1667, 0.2239], ["Ga", 0.5, 0.5, 0.2239], ["Ga", 0.6667, 0.8333, 0.2239], ["Ga", 0.5, 0.0, 0.2239], ["Ga", 0.6667, 0.3333, 0.2239], ["Ga", 0.8333, 0.6667, 0.2239], ["Ga", 0.8333, 0.1667, 0.2239], ["N", 0.1667, 0.6667, 0.2377], ["N", 0.3333, 1.0, 0.2377], ["N", 0.1667, 0.1667, 0.2377], ["N", 0.3333, 0.5, 0.2377], ["N", 0.5, 0.8333, 0.2377], ["N", 0.5, 0.3333, 0.2377], ["N", 0.6667, 0.6667, 0.2377], ["N", 0.8333, 1.0, 0.2377], ["N", 0.6667, 0.1667, 0.2377], ["N", 0.8333, 0.5, 0.2377], ["N", 0.0, 0.8333, 0.2377], ["N", 1.0, 0.3333, 0.2377], ["H", 0.3333, 1.0, 0.2597], ["H", 0.1667, 0.1667, 0.2597], ["H", 0.3333, 0.5, 0.2597], ["H", 0.5, 0.8333, 0.2597], ["H", 0.6667, 0.6667, 0.2597], ["H", 0.6667, 0.1667, 0.2597], ["H", 0.8333, 0.5, 0.2597], ["H", 0.0, 0.8333, 0.2597], ["H", 1.0, 0.3333, 0.2597], ["O", 0.556, 0.4178, 0.7979], ["O", 0.8444, 0.6562, 0.9601], ["O", 0.416, 0.2642, 0.7505], ["O", 0.7624, 0.1598, 0.8776], ["Y", 0.3705, 0.6368, 0.7231], ["O", 0.8441, 0.9261, 0.8384], ["Y", 0.045, 0.3759, 0.6749], ["Al", 0.4096, 0.5454, 0.6645], ["O", 0.2055, 0.8026, 0.9058], ["O", 0.1923, 0.8684, 0.8367], ["O", 0.5339, 0.6242, 0.8355], ["O", 0.8408, 0.1816, 0.6429], ["O", 0.0146, 0.3881, 0.9146], ["O", 0.0115, 0.5189, 0.7084], ["Y", 0.2034, 0.3942, 0.8905], ["O", 0.0837, 0.1023, 0.7921], ["Al", 0.5463, 0.834, 0.6696], ["Y", 0.1024, 0.7462, 0.7964], ["O", 0.6673, 0.3151, 0.6455], ["O", 0.2692, 0.4678, 0.6902], ["O", 0.1167, 0.1737, 0.9108], ["O", 0.9779, 0.1435, 0.688], ["O", 0.9522, 0.2665, 0.7904], ["Al", 0.6092, 0.9983, 0.8851], ["Y", 0.7134, 0.7384, 0.8648], ["O", 0.9801, 0.6844, 0.7498], ["O", 0.6795, 0.4522, 0.8708], ["Y", 0.044, 0.4415, 0.8251], ["Al", 0.8253, 0.4357, 0.7123], ["Y", 0.6303, 0.5585, 0.7214], ["O", 0.7872, 0.0246, 0.7309], ["O", 0.9211, 0.5189, 0.8026], ["O", 0.2425, 0.6988, 0.7493], ["Y", 0.3279, 0.9543, 0.6757], ["O", 0.4102, 0.6835, 0.6441], ["O", 0.4914, 0.5066, 0.9551], ["Y", 0.9919, 0.6706, 0.6654], ["O", 0.0588, 0.2986, 0.8556], ["O", 0.5273, 0.3694, 0.6921], ["Al", 0.7063, 0.8792, 0.7541], ["Y", 0.8351, 0.381, 0.8854], ["O", 0.8128, 0.1861, 0.9602], ["O", 0.6666, 0.6538, 0.9094], ["O", 0.4641, 0.5361, 0.7503], ["O", 0.517, 0.1034, 0.9671], ["O", 0.2361, 0.6385, 0.8184], ["O", 0.6909, 0.3147, 0.9249], ["O", 0.2796, 0.1096, 0.7044], ["Al", 0.2648, 0.0404, 0.8493], ["O", 0.1339, 0.0871, 0.8537], ["O", 0.6753, 0.835, 0.959], ["O", 0.4297, 0.1503, 0.8335], ["O", 0.5271, 0.8029, 0.7556], ["Y", 0.72, 0.3723, 0.786], ["O", 0.3409, 0.6748, 0.9603], ["Al", 0.1409, 0.1627, 0.948], ["O", 0.4801, 0.9452, 0.8587], ["Y", 0.4383, 0.6913, 0.8023], ["Y", 0.9155, 0.0867, 0.8702], ["O", 0.3104, 0.6199, 0.9004], ["O", 0.504, 0.4791, 0.6448], ["Y", 0.1901, 0.1751, 0.6676], ["Y", 0.4964, 0.39, 0.8452], ["O", 0.4164, 0.8223, 0.695], ["O", 0.0029, 0.006, 0.9613], ["O", 0.7194, 0.4219, 0.7412], ["Al", 0.6848, 0.1678, 0.6602], ["O", 0.6874, 0.1771, 0.8141], ["Y", 0.4302, 0.9385, 0.7555], ["O", 0.5238, 0.0179, 0.6453], ["O", 0.793, 0.6122, 0.6411], ["O", 0.2732, 0.3879, 0.7908], ["O", 0.2456, 0.9342, 0.7697], ["O", 0.1174, 0.2999, 0.9621], ["O", 0.5483, 0.0118, 0.9192], ["O", 0.1939, 0.8306, 0.9617], ["O", 0.4701, 0.9145, 0.8007], ["O", 0.9957, 0.9532, 0.7327], ["O", 0.1728, 0.8284, 0.6426], ["Al", 0.5148, 0.0479, 0.8269], ["O", 0.9467, 0.8254, 0.7911], ["Al", 0.9284, 0.9613, 0.8054], ["Y", 0.2462, 0.7412, 0.8655], ["O", 0.9879, 0.0157, 0.6445], ["Al", 0.774, 0.1295, 0.7877], ["Al", 0.8442, 0.0326, 0.6601], ["O", 0.5436, 0.6692, 0.69], ["Al", 0.9784, 0.3283, 0.9496], ["O", 0.0983, 0.2306, 0.7424], ["Al", 0.9641, 0.0902, 0.7239], ["Al", 0.1241, 0.0405, 0.8902], ["Al", 0.6542, 0.1573, 0.9419], ["Al", 0.4558, 0.2258, 0.7152], ["O", 0.0317, 0.5419, 0.8647], ["O", 0.9491, 0.9089, 0.8948], ["O", 0.0139, 0.5054, 0.6446], ["Y", 0.504, 0.6998, 0.9295], ["O", 0.6703, 0.8803, 0.8887], ["O", 0.6805, 0.1441, 0.7575], ["Y", 0.5716, 0.4332, 0.9178], ["O", 0.2954, 0.1606, 0.9571], ["O", 0.5148, 0.1004, 0.7142], ["Y", 0.3348, 0.9904, 0.9315], ["Y", 0.2, 0.0817, 0.7531], ["Al", 0.424, 0.3982, 0.7738], ["Al", 0.6509, 0.4594, 0.6609], ["O", 0.7467, 0.7487, 0.7469], ["O", 0.1802, 0.3409, 0.643], ["Al", 0.105, 0.6834, 0.7277], ["O", 0.6951, 0.8745, 0.6451], ["O", 0.7836, 0.2724, 0.6958], ["Y", 0.1596, 0.6396, 0.9351], ["O", 0.2901, 0.0583, 0.8895], ["O", 0.7855, 0.9724, 0.7864], ["O", 0.1411, 0.8, 0.6998], ["O", 0.4026, 0.3927, 0.887], ["O", 0.6853, 0.0213, 0.6833], ["Al", 0.9196, 0.7988, 0.7537], ["Y", 0.8447, 0.8173, 0.9365], ["Al", 0.6915, 0.1139, 0.718], ["O", 0.7869, 0.5433, 0.6905], ["O", 0.3228, 0.1277, 0.6442], ["O", 0.0013, 0.4817, 0.965], ["Al", 0.1024, 0.2602, 0.7798]]}, "structure_after_r2scan": {"lattice_angstrom": [[9.567, 5.524, 0.0], [-9.567, 5.524, 0.0], [0.0, 0.0, 46.395]], "sites_fractional": [["Ga", 0.0036, 0.4995, 0.6045], ["Ga", 0.1687, 0.8328, 0.6039], ["Ga", 0.9989, 0.9992, 0.6055], ["Ga", 0.1717, 0.3345, 0.6041], ["Ga", 0.341, 0.6695, 0.6062], ["Ga", 0.3332, 0.1602, 0.6057], ["Ga", 0.5006, 0.4977, 0.6045], ["Ga", 0.6681, 0.8349, 0.6061], ["Ga", 0.5004, 0.0009, 0.6051], ["Ga", 0.6695, 0.3311, 0.6039], ["Ga", 0.8256, 0.6593, 0.603], ["Ga", 0.8366, 0.1685, 0.6021], ["N", 0.1722, 0.6656, 0.5913], ["N", 0.335, 0.9978, 0.5902], ["N", 0.1678, 0.1649, 0.5913], ["N", 0.3368, 0.5019, 0.5908], ["N", 0.5033, 0.8364, 0.5915], ["N", 0.5006, 0.3302, 0.5914], ["N", 0.663, 0.6677, 0.5907], ["N", 0.8336, 0.9994, 0.5906], ["N", 0.6678, 0.1654, 0.5903], ["N", 0.8359, 0.4961, 0.5899], ["N", 0.9971, 0.8306, 0.5917], ["N", 0.0045, 0.334, 0.5906], ["Ga", 0.168, 0.6665, 0.5492], ["Ga", 0.3339, 0.0, 0.5487], ["Ga", 0.1669, 0.1663, 0.5492], ["Ga", 0.334, 0.5008, 0.549], ["Ga", 0.5005, 0.8338, 0.5494], ["Ga", 0.4996, 0.3326, 0.5492], ["Ga", 0.6657, 0.6672, 0.5488], ["Ga", 0.8332, 0.9991, 0.5488], ["Ga", 0.6661, 0.1662, 0.5485], ["Ga", 0.8338, 0.4992, 0.5484], ["Ga", 0.9997, 0.8334, 0.5492], ["Ga", 0.0011, 0.334, 0.5486], ["N", 0.0, 0.5, 0.535], ["N", 0.1667, 0.8333, 0.535], ["N", 0.0, 0.0, 0.535], ["N", 0.1667, 0.3333, 0.535], ["N", 0.3333, 0.6667, 0.535], ["N", 0.3333, 0.1667, 0.535], ["N", 0.5, 0.5, 0.535], ["N", 0.6667, 0.8333, 0.535], ["N", 0.5, 0.0, 0.535], ["N", 0.6667, 0.3333, 0.535], ["N", 0.8333, 0.6667, 0.535], ["N", 0.8333, 0.1667, 0.535], ["Ga", 0.0, 0.5, 0.4928], ["Ga", 0.1667, 0.8333, 0.4928], ["Ga", 0.0, 0.0, 0.4928], ["Ga", 0.1667, 0.3333, 0.4928], ["Ga", 0.3333, 0.6667, 0.4928], ["Ga", 0.3333, 0.1667, 0.4928], ["Ga", 0.5, 0.5, 0.4928], ["Ga", 0.6667, 0.8333, 0.4928], ["Ga", 0.5, 0.0, 0.4928], ["Ga", 0.6667, 0.3333, 0.4928], ["Ga", 0.8333, 0.6667, 0.4928], ["Ga", 0.8333, 0.1667, 0.4928], ["N", 0.1667, 0.6667, 0.479], ["N", 0.3333, 1.0, 0.479], ["N", 0.1667, 0.1667, 0.479], ["N", 0.3333, 0.5, 0.479], ["N", 0.5, 0.8333, 0.479], ["N", 0.5, 0.3333, 0.479], ["N", 0.6667, 0.6667, 0.479], ["N", 0.8333, 1.0, 0.479], ["N", 0.6667, 0.1667, 0.479], ["N", 0.8333, 0.5, 0.479], ["N", 0.0, 0.8333, 0.479], ["N", 1.0, 0.3333, 0.479], ["Ga", 0.1667, 0.6667, 0.4368], ["Ga", 0.3333, 1.0, 0.4368], ["Ga", 0.1667, 0.1667, 0.4368], ["Ga", 0.3333, 0.5, 0.4368], ["Ga", 0.5, 0.8333, 0.4368], ["Ga", 0.5, 0.3333, 0.4368], ["Ga", 0.6667, 0.6667, 0.4368], ["Ga", 0.8333, 1.0, 0.4368], ["Ga", 0.6667, 0.1667, 0.4368], ["Ga", 0.8333, 0.5, 0.4368], ["Ga", 0.0, 0.8333, 0.4368], ["Ga", 1.0, 0.3333, 0.4368], ["N", 0.0, 0.5, 0.423], ["N", 0.1667, 0.8333, 0.423], ["N", 0.0, 0.0, 0.423], ["N", 0.1667, 0.3333, 0.423], ["N", 0.3333, 0.6667, 0.423], ["N", 0.3333, 0.1667, 0.423], ["N", 0.5, 0.5, 0.423], ["N", 0.6667, 0.8333, 0.423], ["N", 0.5, 0.0, 0.423], ["N", 0.6667, 0.3333, 0.423], ["N", 0.8333, 0.6667, 0.423], ["N", 0.8333, 0.1667, 0.423], ["Ga", 0.0, 0.5, 0.3808], ["Ga", 0.1667, 0.8333, 0.3808], ["Ga", 0.0, 0.0, 0.3808], ["Ga", 0.1667, 0.3333, 0.3808], ["Ga", 0.3333, 0.6667, 0.3808], ["Ga", 0.3333, 0.1667, 0.3808], ["Ga", 0.5, 0.5, 0.3808], ["Ga", 0.6667, 0.8333, 0.3808], ["Ga", 0.5, 0.0, 0.3808], ["Ga", 0.6667, 0.3333, 0.3808], ["Ga", 0.8333, 0.6667, 0.3808], ["Ga", 0.8333, 0.1667, 0.3808], ["N", 0.1667, 0.6667, 0.367], ["N", 0.3333, 1.0, 0.367], ["N", 0.1667, 0.1667, 0.367], ["N", 0.3333, 0.5, 0.367], ["N", 0.5, 0.8333, 0.367], ["N", 0.5, 0.3333, 0.367], ["N", 0.6667, 0.6667, 0.367], ["N", 0.8333, 1.0, 0.367], ["N", 0.6667, 0.1667, 0.367], ["N", 0.8333, 0.5, 0.367], ["N", 0.0, 0.8333, 0.367], ["N", 1.0, 0.3333, 0.367], ["H", 0.3333, 1.0, 0.3451], ["H", 0.1667, 0.1667, 0.3451], ["H", 0.3333, 0.5, 0.3451], ["H", 0.5, 0.8333, 0.3451], ["H", 0.6667, 0.6667, 0.3451], ["H", 0.6667, 0.1667, 0.3451], ["H", 0.8333, 0.5, 0.3451], ["H", 0.0, 0.8333, 0.3451], ["H", 1.0, 0.3333, 0.3451], ["Ga", 0.9989, 0.5012, 0.0034], ["Ga", 0.1667, 0.8335, 0.0002], ["Ga", 0.9989, 0.9992, 0.0016], ["Ga", 0.1636, 0.3358, 0.0018], ["Ga", 0.3342, 0.6713, 0.9991], ["Ga", 0.3303, 0.1654, 0.9976], ["Ga", 0.4986, 0.5046, 0.9944], ["Ga", 0.6652, 0.8339, 0.9983], ["Ga", 0.4982, 0.0084, 0.0006], ["Ga", 0.6637, 0.3315, 0.0061], ["Ga", 0.8317, 0.6644, 0.9988], ["Ga", 0.8288, 0.1648, 0.0007], ["N", 0.1674, 0.6674, 0.0149], ["N", 0.3311, 0.0041, 0.0143], ["N", 0.1673, 0.1692, 0.0139], ["N", 0.3336, 0.5019, 0.0126], ["N", 0.5013, 0.8406, 0.0128], ["N", 0.4966, 0.3351, 0.0114], ["N", 0.6632, 0.6655, 0.0126], ["N", 0.8312, 0.0006, 0.0136], ["N", 0.6685, 0.1683, 0.0158], ["N", 0.83, 0.4991, 0.0148], ["N", 0.9987, 0.8322, 0.014], ["N", 0.995, 0.3297, 0.0151], ["Ga", 0.1682, 0.6678, 0.0563], ["Ga", 0.3326, 0.0007, 0.0558], ["Ga", 0.1671, 0.1668, 0.0558], ["Ga", 0.3344, 0.501, 0.055], ["Ga", 0.5005, 0.8343, 0.0552], ["Ga", 0.4972, 0.334, 0.0553], ["Ga", 0.6657, 0.6661, 0.0547], ["Ga", 0.8325, 0.9995, 0.0558], ["Ga", 0.6671, 0.1657, 0.0573], ["Ga", 0.8338, 0.5015, 0.0569], ["Ga", 1.0, 0.8327, 0.0558], ["Ga", 0.9993, 0.3322, 0.0566], ["N", 0.0, 0.5, 0.0698], ["N", 0.1667, 0.8333, 0.0698], ["N", 0.0, 0.0, 0.0698], ["N", 0.1667, 0.3333, 0.0698], ["N", 0.3333, 0.6667, 0.0698], ["N", 0.3333, 0.1667, 0.0698], ["N", 0.5, 0.5, 0.0698], ["N", 0.6667, 0.8333, 0.0698], ["N", 0.5, 0.0, 0.0698], ["N", 0.6667, 0.3333, 0.0698], ["N", 0.8333, 0.6667, 0.0698], ["N", 0.8333, 0.1667, 0.0698], ["Ga", 0.0, 0.5, 0.112], ["Ga", 0.1667, 0.8333, 0.112], ["Ga", 0.0, 0.0, 0.112], ["Ga", 0.1667, 0.3333, 0.112], ["Ga", 0.3333, 0.6667, 0.112], ["Ga", 0.3333, 0.1667, 0.112], ["Ga", 0.5, 0.5, 0.112], ["Ga", 0.6667, 0.8333, 0.112], ["Ga", 0.5, 0.0, 0.112], ["Ga", 0.6667, 0.3333, 0.112], ["Ga", 0.8333, 0.6667, 0.112], ["Ga", 0.8333, 0.1667, 0.112], ["N", 0.1667, 0.6667, 0.1258], ["N", 0.3333, 1.0, 0.1258], ["N", 0.1667, 0.1667, 0.1258], ["N", 0.3333, 0.5, 0.1258], ["N", 0.5, 0.8333, 0.1258], ["N", 0.5, 0.3333, 0.1258], ["N", 0.6667, 0.6667, 0.1258], ["N", 0.8333, 1.0, 0.1258], ["N", 0.6667, 0.1667, 0.1258], ["N", 0.8333, 0.5, 0.1258], ["N", 0.0, 0.8333, 0.1258], ["N", 1.0, 0.3333, 0.1258], ["Ga", 0.1667, 0.6667, 0.1679], ["Ga", 0.3333, 1.0, 0.1679], ["Ga", 0.1667, 0.1667, 0.1679], ["Ga", 0.3333, 0.5, 0.1679], ["Ga", 0.5, 0.8333, 0.1679], ["Ga", 0.5, 0.3333, 0.1679], ["Ga", 0.6667, 0.6667, 0.1679], ["Ga", 0.8333, 1.0, 0.1679], ["Ga", 0.6667, 0.1667, 0.1679], ["Ga", 0.8333, 0.5, 0.1679], ["Ga", 0.0, 0.8333, 0.1679], ["Ga", 1.0, 0.3333, 0.1679], ["N", 0.0, 0.5, 0.1817], ["N", 0.1667, 0.8333, 0.1817], ["N", 0.0, 0.0, 0.1817], ["N", 0.1667, 0.3333, 0.1817], ["N", 0.3333, 0.6667, 0.1817], ["N", 0.3333, 0.1667, 0.1817], ["N", 0.5, 0.5, 0.1817], ["N", 0.6667, 0.8333, 0.1817], ["N", 0.5, 0.0, 0.1817], ["N", 0.6667, 0.3333, 0.1817], ["N", 0.8333, 0.6667, 0.1817], ["N", 0.8333, 0.1667, 0.1817], ["Ga", 0.0, 0.5, 0.2239], ["Ga", 0.1667, 0.8333, 0.2239], ["Ga", 0.0, 0.0, 0.2239], ["Ga", 0.1667, 0.3333, 0.2239], ["Ga", 0.3333, 0.6667, 0.2239], ["Ga", 0.3333, 0.1667, 0.2239], ["Ga", 0.5, 0.5, 0.2239], ["Ga", 0.6667, 0.8333, 0.2239], ["Ga", 0.5, 0.0, 0.2239], ["Ga", 0.6667, 0.3333, 0.2239], ["Ga", 0.8333, 0.6667, 0.2239], ["Ga", 0.8333, 0.1667, 0.2239], ["N", 0.1667, 0.6667, 0.2377], ["N", 0.3333, 1.0, 0.2377], ["N", 0.1667, 0.1667, 0.2377], ["N", 0.3333, 0.5, 0.2377], ["N", 0.5, 0.8333, 0.2377], ["N", 0.5, 0.3333, 0.2377], ["N", 0.6667, 0.6667, 0.2377], ["N", 0.8333, 1.0, 0.2377], ["N", 0.6667, 0.1667, 0.2377], ["N", 0.8333, 0.5, 0.2377], ["N", 0.0, 0.8333, 0.2377], ["N", 1.0, 0.3333, 0.2377], ["H", 0.3333, 1.0, 0.2597], ["H", 0.1667, 0.1667, 0.2597], ["H", 0.3333, 0.5, 0.2597], ["H", 0.5, 0.8333, 0.2597], ["H", 0.6667, 0.6667, 0.2597], ["H", 0.6667, 0.1667, 0.2597], ["H", 0.8333, 0.5, 0.2597], ["H", 0.0, 0.8333, 0.2597], ["H", 1.0, 0.3333, 0.2597], ["O", 0.5636, 0.4218, 0.797], ["O", 0.8429, 0.6557, 0.9604], ["O", 0.4063, 0.2414, 0.7529], ["O", 0.7666, 0.1595, 0.8761], ["Y", 0.3515, 0.6129, 0.7257], ["O", 0.8396, 0.9311, 0.839], ["Y", 0.0286, 0.3676, 0.6756], ["Al", 0.379, 0.5264, 0.6634], ["O", 0.1961, 0.8031, 0.9066], ["O", 0.1905, 0.8783, 0.837], ["O", 0.5544, 0.6392, 0.8376], ["O", 0.8328, 0.1763, 0.643], ["O", 0.0167, 0.3931, 0.9138], ["O", 0.9918, 0.5083, 0.7073], ["Y", 0.2152, 0.4021, 0.8921], ["O", 0.069, 0.0744, 0.7922], ["Al", 0.5346, 0.8195, 0.6721], ["Y", 0.0892, 0.7469, 0.7979], ["O", 0.66, 0.3105, 0.6447], ["O", 0.2481, 0.4539, 0.6918], ["O", 0.1187, 0.1764, 0.9112], ["O", 0.9636, 0.1343, 0.6895], ["O", 0.96, 0.2525, 0.7974], ["Al", 0.6116, 0.9968, 0.8822], ["Y", 0.7309, 0.7441, 0.8672], ["O", 0.9478, 0.6616, 0.7488], ["O", 0.6922, 0.4703, 0.8709], ["Y", 0.0704, 0.4544, 0.8233], ["Al", 0.806, 0.4253, 0.7113], ["Y", 0.6198, 0.5578, 0.7185], ["O", 0.7592, 0.0014, 0.7314], ["O", 0.9386, 0.5193, 0.8011], ["O", 0.2168, 0.6758, 0.7483], ["Y", 0.3175, 0.9467, 0.6761], ["O", 0.3928, 0.6776, 0.6452], ["O", 0.4924, 0.5045, 0.955], ["Y", 0.9824, 0.663, 0.6654], ["O", 0.0756, 0.3183, 0.8567], ["O", 0.5143, 0.3559, 0.6913], ["Al", 0.6812, 0.863, 0.756], ["Y", 0.8412, 0.386, 0.8832], ["O", 0.8131, 0.1867, 0.959], ["O", 0.6744, 0.6592, 0.9111], ["O", 0.4466, 0.5032, 0.746], ["O", 0.52, 0.0986, 0.9655], ["O", 0.2597, 0.6613, 0.8206], ["O", 0.6962, 0.3169, 0.9233], ["O", 0.2804, 0.1037, 0.7047], ["Al", 0.2653, 0.0511, 0.8494], ["O", 0.1341, 0.096, 0.8548], ["O", 0.6767, 0.8372, 0.959], ["O", 0.4324, 0.1624, 0.8353], ["O", 0.5024, 0.7811, 0.7614], ["Y", 0.7333, 0.3852, 0.7826], ["O", 0.347, 0.6799, 0.96], ["Al", 0.1424, 0.1655, 0.9484], ["O", 0.4986, 0.9424, 0.8515], ["Y", 0.4796, 0.767, 0.8124], ["Y", 0.9317, 0.1048, 0.8676], ["O", 0.309, 0.6268, 0.9005], ["O", 0.4958, 0.4781, 0.6449], ["Y", 0.1863, 0.1749, 0.6696], ["Y", 0.5103, 0.4129, 0.8438], ["O", 0.41, 0.8178, 0.6986], ["O", 0.005, 0.0095, 0.9618], ["O", 0.6895, 0.408, 0.7382], ["Al", 0.6751, 0.1621, 0.6601], ["O", 0.6916, 0.1941, 0.8121], ["Y", 0.3927, 0.9056, 0.751], ["O", 0.513, 0.0182, 0.6453], ["O", 0.7849, 0.6064, 0.6404], ["O", 0.2694, 0.3582, 0.7915], ["O", 0.2098, 0.9064, 0.7658], ["O", 0.1182, 0.3033, 0.9617], ["O", 0.5447, 0.0192, 0.9152], ["O", 0.1975, 0.8334, 0.9622], ["O", 0.4658, 0.9529, 0.7952], ["O", 0.9753, 0.9373, 0.7327], ["O", 0.1648, 0.8221, 0.6429], ["Al", 0.5189, 0.0711, 0.8239], ["O", 0.915, 0.801, 0.7922], ["Al", 0.9073, 0.9462, 0.8049], ["Y", 0.2356, 0.7438, 0.8659], ["O", 0.9825, 0.0203, 0.6448], ["Al", 0.783, 0.1427, 0.7875], ["Al", 0.8329, 0.027, 0.6609], ["O", 0.5216, 0.6563, 0.6897], ["Al", 0.9782, 0.3307, 0.9487], ["O", 0.0743, 0.2108, 0.7446], ["Al", 0.9404, 0.0735, 0.7253], ["Al", 0.1225, 0.0413, 0.8907], ["Al", 0.6549, 0.157, 0.9395], ["Al", 0.4587, 0.2234, 0.7176], ["O", 0.0324, 0.5504, 0.8619], ["O", 0.9472, 0.9107, 0.8947], ["O", 0.0072, 0.4993, 0.6444], ["Y", 0.5089, 0.7059, 0.9279], ["O", 0.6533, 0.8675, 0.8899], ["O", 0.7459, 0.2013, 0.755], ["Y", 0.5802, 0.4388, 0.9174], ["O", 0.2955, 0.1609, 0.9574], ["O", 0.5135, 0.0932, 0.7183], ["Y", 0.3345, 0.9932, 0.9314], ["Y", 0.1877, 0.0719, 0.7511], ["Al", 0.423, 0.3867, 0.7737], ["Al", 0.6384, 0.4508, 0.6603], ["O", 0.725, 0.7371, 0.7477], ["O", 0.1946, 0.354, 0.6439], ["Al", 0.0816, 0.6691, 0.7278], ["O", 0.685, 0.8664, 0.6461], ["O", 0.7706, 0.2659, 0.6941], ["Y", 0.1628, 0.6434, 0.9357], ["O", 0.2882, 0.0584, 0.8896], ["O", 0.7639, 0.9662, 0.7876], ["O", 0.1298, 0.7913, 0.7003], ["O", 0.4126, 0.4027, 0.8871], ["O", 0.6754, 0.0162, 0.6833], ["Al", 0.8977, 0.7838, 0.7542], ["Y", 0.8479, 0.8207, 0.9374], ["Al", 0.6901, 0.1149, 0.7188], ["O", 0.7739, 0.536, 0.6891], ["O", 0.3073, 0.1219, 0.6442], ["O", 0.0031, 0.483, 0.9649], ["Al", 0.0972, 0.2387, 0.7823]]}, "definitions": "The barrier for holes is the channel's valence edge less the insulator's, and that for electrons is the insulator's conduction edge less the channel's. By our own rule, the glass's valence edge passes over one filled level for every 20 anions, which in oxides usually puts it 0.2 to 0.7 eV under the highest, and with nitrogen can put it further. Its conduction edge passes over up to as many empty levels that are spread over fewer than ten atoms.", "run_times": ["r²SCAN and HSE06 on the channel's crystal (4 atoms): 11 s on 16 vCPUs (Intel Xeon).", "melt, quench and vibrations of the glass with PET-MAD, 6 runs (110 atoms): 1,494 to 2,301 s each on 4 vCPUs (AMD EPYC).", "r²SCAN relaxation of the glass in the DFT code, 6 runs (110 atoms): 90 to 662 s each on 16 vCPUs (AMD EPYC, Intel Xeon).", "levels of the glass in the DFT code, once with HSE06 and twice with dielectric-dependent PBE0, 6 runs (110 atoms): 173 to 328 s each on 16 vCPUs (AMD EPYC, Intel Xeon).", "melt and quench of the insulator on the channel with PET-MAD, 10 runs (292 atoms): 1,172 to 1,667 s each on 16 vCPUs (AMD EPYC).", "r²SCAN relaxation of the stack in the DFT code, 10 runs (382 atoms): 294 to 657 s each on 16 vCPUs (AMD EPYC, Intel Xeon)."]}